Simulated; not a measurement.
{"series": "dissociative adsorption, as the site changes (reaction: AsH₃(g) → AsH₂* + H*; crystal: Si; face: (001)-2×1; cover of the other sites: none; site's atoms: Si and Ge)", "what_changes": "the site", "about": "These values are gathered from the members' own records, and the series may have further members that aren't given here. A pair of members is compared in the methods that have both. The methods disagree on it if two put it in opposite orders, each by more than any stated margin, and it's otherwise too close to tell if one is within that margin. Signs are counted likewise. A percentage is null where the mean size is within the margin. Agreement between methods doesn't show that they're right.", "quantities": [{"quantity": "the barrier from the lowest earlier minimum on the surface to the saddle, in eV", "methods_and_checks": ["Plane-wave PAW DFT on slabs in the DFT code, with no zero-point terms. A learned potential proposed the structures, r²SCAN+rVV10 converged them, and any other method is a single point on those. This sort of step missed our check against measurements. Against 3 measured activation energies of hydrides' and HCl's sticking on Si(001) and Ge(001), with zero-point terms added and the lowest of our mechanisms for each, r²SCAN+rVV10 was off by 0.33 eV on average (98% of their mean size), and too low in each. On the same structures the error was 0.26 eV (77%) in HSE06-D3(BJ), 0.21 eV (62%) in rev-vdW-DF2, 0.19 eV (57%) in RPBE. An apparent activation energy of sticking is only a rough measure of the saddle's energy from the gas. RPBE has no dispersion term, so can put a state that dispersion binds, as it does a large adsorbed molecule, far too high. The methods' agreement is therefore also counted without it."], "members": [{"member": "at neighbouring atoms of two dimers in one row (bare Si and bare Ge)", "note": "Its own record lists a doubt. Its reaction energy is for the product in which AsH₂ goes to the Ge atom and H to the Si atom, and its other values are for a path on which AsH₂ goes to the Si atom and H to the Ge atom.", "r²SCAN+rVV10": 0.37, "HSE06-D3(BJ)": 0.48, "rev-vdW-DF2": 0.39, "RPBE": 0.42}, {"member": "at the two atoms of one dimer (bare Si and bare Ge)", "note": "Its own record lists a doubt. Its reaction energy is for the product in which AsH₂ goes to the Ge atom and H to the Si atom, and its other values are for a path on which AsH₂ goes to the Si atom and H to the Ge atom.", "r²SCAN+rVV10": 0.72, "HSE06-D3(BJ)": 0.82, "rev-vdW-DF2": 0.72, "RPBE": 0.7}], "agreement": {"margin": 0.03, "all methods but RPBE": {"on_each_member's_sign": {"agree": 2, "disagree": 0}, "on_each_pair's_order": {"agree": 1, "disagree": 0}}, "all methods": {"on_each_member's_sign": {"agree": 2, "disagree": 0}, "on_each_pair's_order": {"agree": 1, "disagree": 0}}, "HSE06-D3(BJ) against r²SCAN+rVV10": {"on_each_member's_sign": {"agree": 2, "disagree": 0}, "on_each_pair's_order": {"agree": 1, "disagree": 0}, "mean_difference": 0.105, "mean_absolute_difference_as_percent_of_the_mean_size": 19.3, "mean_absolute_difference_in_changes_between_members_as_percent_of_their_mean_size": 2.9}, "rev-vdW-DF2 against r²SCAN+rVV10": {"on_each_member's_sign": {"agree": 2, "disagree": 0}, "on_each_pair's_order": {"agree": 1, "disagree": 0}, "mean_difference": 0.01, "mean_absolute_difference_as_percent_of_the_mean_size": 1.8, "mean_absolute_difference_in_changes_between_members_as_percent_of_their_mean_size": 5.7}, "RPBE against r²SCAN+rVV10": {"on_each_member's_sign": {"agree": 2, "disagree": 0}, "on_each_pair's_order": {"agree": 1, "disagree": 0}, "mean_difference": 0.015, "mean_absolute_difference_as_percent_of_the_mean_size": 6.4, "mean_absolute_difference_in_changes_between_members_as_percent_of_their_mean_size": 20.0}}}, {"quantity": "the largest rise on the whole way from the reactants to the products, any desorption included, in eV", "methods_and_checks": ["Plane-wave PAW DFT on slabs in the DFT code, with no zero-point terms. A learned potential proposed the structures, r²SCAN+rVV10 converged them, and any other method is a single point on those. This sort of step missed our check against measurements. Against 3 measured activation energies of hydrides' and HCl's sticking on Si(001) and Ge(001), with zero-point terms added and the lowest of our mechanisms for each, r²SCAN+rVV10 was off by 0.33 eV on average (98% of their mean size), and too low in each. On the same structures the error was 0.26 eV (77%) in HSE06-D3(BJ), 0.21 eV (62%) in rev-vdW-DF2, 0.19 eV (57%) in RPBE. An apparent activation energy of sticking is only a rough measure of the saddle's energy from the gas. RPBE has no dispersion term, so can put a state that dispersion binds, as it does a large adsorbed molecule, far too high. The methods' agreement is therefore also counted without it."], "members": [{"member": "at neighbouring atoms of two dimers in one row (bare Si and bare Ge)", "note": "Its own record lists a doubt. Its reaction energy is for the product in which AsH₂ goes to the Ge atom and H to the Si atom, and its other values are for a path on which AsH₂ goes to the Si atom and H to the Ge atom.", "r²SCAN+rVV10": 0.37, "HSE06-D3(BJ)": 0.48, "rev-vdW-DF2": 0.39, "RPBE": 0.42}, {"member": "at the two atoms of one dimer (bare Si and bare Ge)", "note": "Its own record lists a doubt. Its reaction energy is for the product in which AsH₂ goes to the Ge atom and H to the Si atom, and its other values are for a path on which AsH₂ goes to the Si atom and H to the Ge atom.", "r²SCAN+rVV10": 0.72, "HSE06-D3(BJ)": 0.82, "rev-vdW-DF2": 0.72, "RPBE": 0.7}], "agreement": {"margin": 0.03, "all methods but RPBE": {"on_each_member's_sign": {"agree": 2, "disagree": 0}, "on_each_pair's_order": {"agree": 1, "disagree": 0}}, "all methods": {"on_each_member's_sign": {"agree": 2, "disagree": 0}, "on_each_pair's_order": {"agree": 1, "disagree": 0}}, "HSE06-D3(BJ) against r²SCAN+rVV10": {"on_each_member's_sign": {"agree": 2, "disagree": 0}, "on_each_pair's_order": {"agree": 1, "disagree": 0}, "mean_difference": 0.105, "mean_absolute_difference_as_percent_of_the_mean_size": 19.3, "mean_absolute_difference_in_changes_between_members_as_percent_of_their_mean_size": 2.9}, "rev-vdW-DF2 against r²SCAN+rVV10": {"on_each_member's_sign": {"agree": 2, "disagree": 0}, "on_each_pair's_order": {"agree": 1, "disagree": 0}, "mean_difference": 0.01, "mean_absolute_difference_as_percent_of_the_mean_size": 1.8, "mean_absolute_difference_in_changes_between_members_as_percent_of_their_mean_size": 5.7}, "RPBE against r²SCAN+rVV10": {"on_each_member's_sign": {"agree": 2, "disagree": 0}, "on_each_pair's_order": {"agree": 1, "disagree": 0}, "mean_difference": 0.015, "mean_absolute_difference_as_percent_of_the_mean_size": 6.4, "mean_absolute_difference_in_changes_between_members_as_percent_of_their_mean_size": 20.0}}}, {"quantity": "the saddle's energy from the gas, in eV", "methods_and_checks": ["Plane-wave PAW DFT on slabs in the DFT code, with no zero-point terms. A learned potential proposed the structures, r²SCAN+rVV10 converged them, and any other method is a single point on those. This sort of step missed our check against measurements. Against 3 measured activation energies of hydrides' and HCl's sticking on Si(001) and Ge(001), with zero-point terms added and the lowest of our mechanisms for each, r²SCAN+rVV10 was off by 0.33 eV on average (98% of their mean size), and too low in each. On the same structures the error was 0.26 eV (77%) in HSE06-D3(BJ), 0.21 eV (62%) in rev-vdW-DF2, 0.19 eV (57%) in RPBE. An apparent activation energy of sticking is only a rough measure of the saddle's energy from the gas. RPBE has no dispersion term, so can put a state that dispersion binds, as it does a large adsorbed molecule, far too high. The methods' agreement is therefore also counted without it."], "members": [{"member": "at neighbouring atoms of two dimers in one row (bare Si and bare Ge)", "note": "Its own record lists a doubt. Its reaction energy is for the product in which AsH₂ goes to the Ge atom and H to the Si atom, and its other values are for a path on which AsH₂ goes to the Si atom and H to the Ge atom.", "r²SCAN+rVV10": -0.61, "HSE06-D3(BJ)": -0.7, "rev-vdW-DF2": -0.43, "RPBE": 0.04}, {"member": "at the two atoms of one dimer (bare Si and bare Ge)", "note": "Its own record lists a doubt. Its reaction energy is for the product in which AsH₂ goes to the Ge atom and H to the Si atom, and its other values are for a path on which AsH₂ goes to the Si atom and H to the Ge atom.", "r²SCAN+rVV10": -0.36, "HSE06-D3(BJ)": -0.43, "rev-vdW-DF2": -0.19, "RPBE": 0.23}], "agreement": {"margin": 0.03, "all methods but RPBE": {"on_each_member's_sign": {"agree": 2, "disagree": 0}, "on_each_pair's_order": {"agree": 1, "disagree": 0}}, "all methods": {"on_each_member's_sign": {"agree": 0, "disagree": 2}, "on_each_pair's_order": {"agree": 1, "disagree": 0}}, "HSE06-D3(BJ) against r²SCAN+rVV10": {"on_each_member's_sign": {"agree": 2, "disagree": 0}, "on_each_pair's_order": {"agree": 1, "disagree": 0}, "mean_difference": -0.08, "mean_absolute_difference_as_percent_of_the_mean_size": 16.5, "mean_absolute_difference_in_changes_between_members_as_percent_of_their_mean_size": 8.0}, "rev-vdW-DF2 against r²SCAN+rVV10": {"on_each_member's_sign": {"agree": 2, "disagree": 0}, "on_each_pair's_order": {"agree": 1, "disagree": 0}, "mean_difference": 0.175, "mean_absolute_difference_as_percent_of_the_mean_size": 36.1, "mean_absolute_difference_in_changes_between_members_as_percent_of_their_mean_size": 4.0}, "RPBE against r²SCAN+rVV10": {"on_each_member's_sign": {"agree": 0, "disagree": 2}, "on_each_pair's_order": {"agree": 1, "disagree": 0}, "mean_difference": 0.62, "mean_absolute_difference_as_percent_of_the_mean_size": 127.8, "mean_absolute_difference_in_changes_between_members_as_percent_of_their_mean_size": 24.0}}}, {"quantity": "the adsorption energy, in eV", "methods_and_checks": ["Plane-wave PAW DFT on slabs in the DFT code, with no zero-point terms. A learned potential proposed the structures, r²SCAN+rVV10 converged them, and any other method is a single point on those. This sort of step missed our check against measurements. Against 3 measured activation energies of hydrides' and HCl's sticking on Si(001) and Ge(001), with zero-point terms added and the lowest of our mechanisms for each, r²SCAN+rVV10 was off by 0.33 eV on average (98% of their mean size), and too low in each. On the same structures the error was 0.26 eV (77%) in HSE06-D3(BJ), 0.21 eV (62%) in rev-vdW-DF2, 0.19 eV (57%) in RPBE. An apparent activation energy of sticking is only a rough measure of the saddle's energy from the gas. RPBE has no dispersion term, so can put a state that dispersion binds, as it does a large adsorbed molecule, far too high. The methods' agreement is therefore also counted without it."], "members": [{"member": "at neighbouring atoms of two dimers in one row (bare Si and bare Ge)", "note": "Its own record lists a doubt. Its reaction energy is for the product in which AsH₂ goes to the Ge atom and H to the Si atom, and its other values are for a path on which AsH₂ goes to the Si atom and H to the Ge atom.", "r²SCAN+rVV10": -0.99, "HSE06-D3(BJ)": -1.17, "rev-vdW-DF2": -0.82, "RPBE": -0.39}, {"member": "at the two atoms of one dimer (bare Si and bare Ge)", "note": "Its own record lists a doubt. Its reaction energy is for the product in which AsH₂ goes to the Ge atom and H to the Si atom, and its other values are for a path on which AsH₂ goes to the Si atom and H to the Ge atom.", "r²SCAN+rVV10": -1.08, "HSE06-D3(BJ)": -1.26, "rev-vdW-DF2": -0.91, "RPBE": -0.47}], "agreement": {"margin": 0.03, "all methods but RPBE": {"on_each_member's_sign": {"agree": 2, "disagree": 0}, "on_each_pair's_order": {"agree": 1, "disagree": 0}}, "all methods": {"on_each_member's_sign": {"agree": 2, "disagree": 0}, "on_each_pair's_order": {"agree": 1, "disagree": 0}}, "HSE06-D3(BJ) against r²SCAN+rVV10": {"on_each_member's_sign": {"agree": 2, "disagree": 0}, "on_each_pair's_order": {"agree": 1, "disagree": 0}, "mean_difference": -0.18, "mean_absolute_difference_as_percent_of_the_mean_size": 17.4, "mean_absolute_difference_in_changes_between_members_as_percent_of_their_mean_size": 0.0}, "rev-vdW-DF2 against r²SCAN+rVV10": {"on_each_member's_sign": {"agree": 2, "disagree": 0}, "on_each_pair's_order": {"agree": 1, "disagree": 0}, "mean_difference": 0.17, "mean_absolute_difference_as_percent_of_the_mean_size": 16.4, "mean_absolute_difference_in_changes_between_members_as_percent_of_their_mean_size": 0.0}, "RPBE against r²SCAN+rVV10": {"on_each_member's_sign": {"agree": 2, "disagree": 0}, "on_each_pair's_order": {"agree": 1, "disagree": 0}, "mean_difference": 0.605, "mean_absolute_difference_as_percent_of_the_mean_size": 58.5, "mean_absolute_difference_in_changes_between_members_as_percent_of_their_mean_size": 11.1}}}, {"quantity": "the reaction energy, in eV", "methods_and_checks": ["Plane-wave PAW DFT on slabs in the DFT code, with no zero-point terms. A learned potential proposed the structures, r²SCAN+rVV10 converged them, and any other method is a single point on those. This sort of step missed our check against measurements. Against 3 measured activation energies of hydrides' and HCl's sticking on Si(001) and Ge(001), with zero-point terms added and the lowest of our mechanisms for each, r²SCAN+rVV10 was off by 0.33 eV on average (98% of their mean size), and too low in each. On the same structures the error was 0.26 eV (77%) in HSE06-D3(BJ), 0.21 eV (62%) in rev-vdW-DF2, 0.19 eV (57%) in RPBE. An apparent activation energy of sticking is only a rough measure of the saddle's energy from the gas. RPBE has no dispersion term, so can put a state that dispersion binds, as it does a large adsorbed molecule, far too high. The methods' agreement is therefore also counted without it."], "members": [{"member": "at neighbouring atoms of two dimers in one row (bare Si and bare Ge)", "note": "Its own record lists a doubt. Its reaction energy is for the product in which AsH₂ goes to the Ge atom and H to the Si atom, and its other values are for a path on which AsH₂ goes to the Si atom and H to the Ge atom.", "r²SCAN+rVV10": -2.01, "HSE06-D3(BJ)": -2.03, "rev-vdW-DF2": -1.56, "RPBE": -1.17}, {"member": "at the two atoms of one dimer (bare Si and bare Ge)", "note": "Its own record lists a doubt. Its reaction energy is for the product in which AsH₂ goes to the Ge atom and H to the Si atom, and its other values are for a path on which AsH₂ goes to the Si atom and H to the Ge atom.", "r²SCAN+rVV10": -2.15, "HSE06-D3(BJ)": -2.21, "rev-vdW-DF2": -1.87, "RPBE": -1.49}], "agreement": {"margin": 0.03, "all methods but RPBE": {"on_each_member's_sign": {"agree": 2, "disagree": 0}, "on_each_pair's_order": {"agree": 1, "disagree": 0}}, "all methods": {"on_each_member's_sign": {"agree": 2, "disagree": 0}, "on_each_pair's_order": {"agree": 1, "disagree": 0}}, "HSE06-D3(BJ) against r²SCAN+rVV10": {"on_each_member's_sign": {"agree": 2, "disagree": 0}, "on_each_pair's_order": {"agree": 1, "disagree": 0}, "mean_difference": -0.04, "mean_absolute_difference_as_percent_of_the_mean_size": 1.9, "mean_absolute_difference_in_changes_between_members_as_percent_of_their_mean_size": 28.6}, "rev-vdW-DF2 against r²SCAN+rVV10": {"on_each_member's_sign": {"agree": 2, "disagree": 0}, "on_each_pair's_order": {"agree": 1, "disagree": 0}, "mean_difference": 0.365, "mean_absolute_difference_as_percent_of_the_mean_size": 17.5, "mean_absolute_difference_in_changes_between_members_as_percent_of_their_mean_size": 121.4}, "RPBE against r²SCAN+rVV10": {"on_each_member's_sign": {"agree": 2, "disagree": 0}, "on_each_pair's_order": {"agree": 1, "disagree": 0}, "mean_difference": 0.75, "mean_absolute_difference_as_percent_of_the_mean_size": 36.1, "mean_absolute_difference_in_changes_between_members_as_percent_of_their_mean_size": 128.6}}}]}